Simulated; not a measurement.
{"formula": "GaAl2VO6", "space_group": "R3", "property": "phonon spectrum", "method": {"name": "harmonic phonons by finite displacements in r²SCAN+U", "program": "The DFT code for the forces and phonopy 4.13 for the interpolation, with our own scripts for the force constants and sums", "known_error": "In our tests of r²SCAN on magnetic insulators, mostly with a U, the highest optical frequency at Γ, without any longitudinal shift, was typically 1% from the measured one and at worst 35% (17 crystals), and the entropy, which lacks the spins' part, up to 22% too low (4)."}, "notes": ["The force constants are from frozen waves at 8 distinct wavevectors, on a superlattice that is at least 9 Å across.", "Its magnetic state has less symmetry than its space group, as has any distortion that comes with it, which can split modes, and where it makes two kinds of one named point, the softer is listed.", "The LO–TO splitting is from Born charges and ε∞ found by perturbation theory with PBEsol+U, on the crystal as relaxed in PBEsol+U, with a U of 2.4 eV on V, so the longitudinal modes and the highest frequency are less sure than the rest.", "The optical frequencies at Γ are without the shift of the longitudinal modes.", "On a superlattice under 10 Å across the displacements may be off by 5% or more, since it has few of the long waves on which they rest.", "The sums over the modes are given whether or not the crystal survives to each temperature, and leave out anharmonicity, thermal expansion and the spins' part.", "An instability between the calculated wavevectors could be missed, as could a weak one to a uniform strain.", "The Debye temperature is that of a Debye spectrum with the same mean frequency, and can lie far from the usual one, which rests on the sound waves.", "The dispersion's lines are in the reciprocal axes of the conventional cell, and run from Γ up to the wave that doubles the primitive cell. A point with * is interpolated, which is least sure for the lowest branches, and can make a real mode imaginary. At ζ = 0 the longitudinal modes have their shift for that direction. On a superlattice under 10 Å across, a low mode with * can be off by half or more, as one was in our test of HfVGe. The moments make some equivalent directions unlike. Each line is only one of those, and its indices don't say which.", "Wavevectors q are in the reciprocal axes of the conventional cell.", "The remaining notes are on the crystal's structure and ground state.", "In our tests on oxides, the gap in r²SCAN with a U missed measured ones by 0.5 eV on average, and was about as often too wide as too narrow.", "r²SCAN+U can choose the wrong magnetic order, or give one to a crystal that really has none."], "structure": {"cell": {"a": 4.907, "c": 13.226}, "sites": [["Ga", "3a", 0, 0, 0], ["Al", "3a", 0, 0, 0.2067], ["Al", "3a", 0, 0, 0.71], ["V", "3a", 0, 0, 0.5021], ["O", "9b", 0.0366, 0.6849, 0.2761], ["O", "9b", 0.0447, 0.353, 0.7755]], "relaxed_in": "r²SCAN+U (U = 1 eV on V)", "starting_structure": "a calculated one from the Alexandria database"}, "values": {"has_imaginary_modes": false, "highest_frequency_cm-1": 783, "optical_frequencies_at_gamma_cm-1": [214, 249, 250, 297, 328, 329, 332, 332, 385, 386, 387, 400, 400, 470, 480, 480, 514, 523, 523, 545, 585, 585, 599, 655, 692, 692, 725], "highest_longitudinal_frequency_at_gamma_cm-1": 783, "frequencies_at_zone_boundary_cm-1": {"q = (1/2, 0, 1/2)": [157, 170, 180, 195, 218, 247, 300, 308, 327, 358, 379, 390, 400, 414, 424, 434, 446, 453, 475, 498, 524, 528, 560, 576, 606, 613, 701, 716, 750, 754], "q = (0, 1/2, 1)": [158, 184, 195, 210, 228, 272, 298, 307, 330, 336, 350, 361, 387, 404, 418, 427, 447, 475, 478, 506, 525, 574, 581, 587, 603, 646, 677, 710, 714, 757], "q = (0, 0, 3/2)": [163, 163, 174, 174, 204, 242, 314, 314, 351, 357, 370, 370, 383, 383, 449, 449, 471, 483, 483, 501, 503, 503, 619, 633, 633, 638, 646, 646, 748, 770]}, "dispersion_cm-1": {"(ζ, 0, 0)": {"ζ = 0": [0, 0, 0, 214, 250, 264, 297, 328, 332, 332, 345, 385, 387, 388, 400, 409, 470, 480, 499, 514, 523, 545, 579, 585, 599, 655, 690, 692, 725, 783], "ζ = 3/4*": [141, 154, 192, 219, 224, 246, 292, 312, 332, 342, 362, 382, 395, 403, 414, 434, 463, 474, 483, 504, 530, 543, 573, 592, 606, 635, 681, 692, 742, 760], "ζ = 3/2": [158, 184, 195, 210, 228, 272, 298, 307, 330, 336, 350, 361, 387, 404, 418, 427, 447, 475, 478, 506, 525, 574, 581, 587, 603, 646, 677, 710, 714, 757]}, "(ζ, ζ, 0)": {"ζ = 0": [0, 0, 0, 214, 250, 264, 297, 328, 332, 332, 345, 385, 387, 388, 400, 409, 470, 480, 499, 514, 523, 545, 579, 585, 599, 655, 690, 692, 725, 783], "ζ = 1/3*": [161, 179, 187, 198, 227, 245, 302, 312, 333, 354, 369, 380, 394, 412, 420, 426, 443, 461, 483, 502, 516, 548, 562, 583, 607, 629, 691, 717, 738, 750], "ζ = 1/2": [158, 184, 195, 210, 228, 272, 298, 307, 330, 336, 350, 361, 387, 404, 418, 427, 447, 475, 478, 506, 525, 574, 581, 587, 603, 646, 677, 710, 714, 757]}, "(0, 0, ζ)": {"ζ = 0": [0, 0, 0, 218, 249, 250, 327, 328, 329, 332, 332, 385, 386, 400, 400, 453, 480, 480, 484, 516, 523, 523, 585, 585, 597, 652, 692, 692, 721, 763], "ζ = 3/4*": [92, 97, 160, 218, 222, 229, 310, 315, 319, 344, 350, 388, 392, 426, 428, 436, 464, 476, 483, 510, 519, 526, 590, 601, 608, 643, 676, 682, 736, 766], "ζ = 3/2": [163, 163, 174, 174, 204, 242, 314, 314, 351, 357, 370, 370, 383, 383, 449, 449, 471, 483, 483, 501, 503, 503, 619, 633, 633, 638, 646, 646, 748, 770]}}, "density_of_states": {"bin_width_cm-1": 40, "percent_of_modes": [0, 0, 1, 3, 7, 6, 3, 7, 8, 8, 9, 8, 8, 5, 6, 6, 2, 6, 5, 2]}, "mean_frequency_cm-1": 437, "mean_frequency_by_element_cm-1": {"Ga": 237, "Al": 410, "V": 314, "O": 499}, "debye_temperature_of_the_mean_frequency_K": 837, "widest_gap_cm-1": 14, "branch_groups": [{"branches": 6, "range_cm-1": [0, 273], "kinetic_energy_percent": {"Ga": 39, "V": 26, "O": 19, "Al": 15}}, {"branches": 24, "range_cm-1": [287, 783], "kinetic_energy_percent": {"O": 70, "Al": 21}}], "zero_point_energy_meV_per_atom": 81.2, "vibrational_free_energy_meV_per_atom": {"50 K": 81, "100 K": 81, "200 K": 76, "298 K": 66, "600 K": 0, "1000 K": -140}, "vibrational_entropy_J_per_K_mol_atoms": {"50 K": 0.2, "100 K": 1.8, "200 K": 7.3, "298 K": 13.2, "600 K": 27.4, "1000 K": 39.4}, "isochoric_heat_capacity_J_per_K_mol_atoms": {"50 K": 0.8, "100 K": 4.3, "200 K": 12.3, "298 K": 17.3, "600 K": 22.5, "1000 K": 24.0}, "isochoric_specific_heat_at_298_K_J_per_g_K": 0.638, "mean_on_site_force_constant_N_per_m": {"Ga": 287, "Al": 299, "V": 354, "O": 258}, "rms_displacement_along_one_axis_at_298_K_Å": {"Ga": 0.057, "Al": 0.058, "V": 0.054, "O": 0.063}, "rms_displacement_along_one_axis_at_0_K_Å": {"Ga": 0.035, "Al": 0.042, "V": 0.036, "O": 0.049}, "rms_displacement_by_axis_at_298_K_Å": {"Ga": {"c": 0.06, "perpendicular to c": 0.056}, "Al": {"c": 0.06, "perpendicular to c": 0.057}, "V": {"c": 0.058, "perpendicular to c": 0.053}, "O": {"c": 0.067, "perpendicular to c": 0.061}}}, "ground_state": {"method": "r²SCAN+U", "program": "dft", "energy_above_hull_meV_per_atom": 38, "magnetic_order": "antiferromagnetic"}, "notes_on_the_results": {"notes": ["The zone's boundary is listed only where a wave doubles the cell. The softest mode there has 67% of its kinetic energy on Ga, 17% on O and 15% on Al, and moves the atoms mostly along c. Ga moves furthest.", "The forces are those of its calculated antiferromagnetic order at 0 K."]}, "run_times": {"this_property": ["r²SCAN+U single point, 280 runs (spin-polarised): from 17 s (20 atoms, 192 k-points) to 95 s (40 atoms, 96 k-points) on 16 vCPUs (AMD EPYC), summing to 3.5 h.", "PBEsol+U single point, 4 runs (20 atoms, spin-polarised): from 12 s (32 k-points, light settings) to 28 s (60 k-points) on 4 vCPUs (AMD EPYC), summing to 74 s.", "PBEsol+U single point (20 atoms, 210 k-points, spin-polarised): 17 s on 16 vCPUs (AMD EPYC).", "PBEsol+U search for the lowest filling of the orbitals, 2 runs (20 atoms, 18 k-points, spin-polarised, light settings): 9 to 38 s each on 4 vCPUs (AMD EPYC).", "PBEsol+U relaxation (20 atoms, 60 k-points, spin-polarised, 5 steps): 19 s on 16 vCPUs (AMD EPYC).", "PBEsol+U single point with band energies, 2 runs (20 atoms, 210 k-points, spin-polarised): 22 s (bands at 33 k-points) and 46 s (bands at 196 k-points) on 16 vCPUs (AMD EPYC).", "PBEsol+U DFPT permittivity and Born charges with their ground state (20 atoms, 80 k-points, further k-points of its own for the field's response, spin-polarised): 58 s on 16 vCPUs (AMD EPYC).", "phonopy, phonon spectrum and thermal properties from given force constants (10 atoms): 7 s on 4 vCPUs (AMD EPYC).", "phonopy, phonon density of states from given force constants (10 atoms): 5 s on 4 vCPUs (AMD EPYC).", "phonopy, phonon dispersion from given force constants (10 atoms): 2 s on 4 vCPUs (AMD EPYC).", "Together these used 57 vCPU-hours."]}}